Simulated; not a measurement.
{"formula": "SbSeF", "space_group": "P3m1", "property": "Mössbauer parameters", "of": {"nucleus": "121Sb"}, "method": {"name": "r²SCAN+rVV10", "program": "dft", "known_error": "In our tests its isomer shifts missed 16 measured ones by 0.5 mm/s on average, and its quadrupole couplings missed 83 measured ones of various elements, three of them Sb's, by 10% in the median."}, "notes": ["The parameters are for atoms at rest. Velocities are for the γ ray of 37.13 keV. The coupling is eQVzz, for the ground level's tabulated quadrupole moment Q of −543 mb (Stone, IAEA, INDC(NDS)-0833, 2021).", "The isomer shift is against InSb, from the density at the nucleus by a straight line that is fitted to the measured shifts of 16 sites. In our tests that line put InSb itself at +0.47 mm/s, and not at zero. How well it ranks similar crystals hasn't been tested.", "Spin–orbit coupling is left out, which can move the gradients at and beside Sb. In our tests it moved some heavy elements' by next to nothing, and Bi's in Bi₂Se₃ by over half.", "The remaining notes are on the crystal's structure and ground state.", "With spin–orbit coupling a gap in r²SCAN+rVV10 is usually too narrow, so it needn't be nearer the real one than the gap without."], "caution": "The crystal's structure or ground state is in some doubt; see the notes after the results.", "structure": {"cell": {"a": 3.95, "c": 4.698}, "sites": [["Sb", "1a", 0, 0, 0], ["Se", "1b", "1/3", "2/3", 0.3323], ["F", "1c", "2/3", "1/3", 0.8361]], "relaxed_in": "r²SCAN+rVV10", "starting_structure": "a calculated one from the Alexandria database"}, "values": {"sites": {"Sb": {"isomer_shift_mm_per_s": -8.5, "quadrupole_coupling_mm_per_s": 6.51, "Vzz_1e21_V_per_m2": -14.8, "asymmetry": 0, "Vzz_axis": "along c"}}}, "ground_state": {"method": "r²SCAN+rVV10", "program": "dft", "energy_above_hull_meV_per_atom": 105, "magnetic_order": "none"}, "notes_on_the_results": {"notes": ["By Löwdin's projections, Sb's valence shell holds 1.93 s and 2.10 p electrons, of which the p orbital along the axis of Vzz holds 0.80 electrons, and the two across it 0.65 each on average. These counts move charge from anions to cations, so they compare only between sites with like neighbours, and to about 0.03 electron. In our tests an imbalance of under 0.2 electron followed the gradient poorly. In a few test crystals an s electron was worth about −19 mm/s of shift, and a p electron +1.", "The remaining notes are on the crystal's structure and ground state.", "At its size, the gap in r²SCAN+rVV10 is typically 20 to 40% too narrow, by our tests, and can be under half the real one."]}, "run_times": {"this_property": ["r²SCAN+rVV10 single point with electric field gradients (3 atoms, 800 k-points): 9 s on 4 vCPUs (AMD EPYC).", "r²SCAN+rVV10 single point (3 atoms, 800 k-points): 11 s on 4 vCPUs (AMD EPYC).", "Together these used 80 vCPU-seconds."]}}